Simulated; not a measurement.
{"formula": "Bi2Fe4O9", "space_group": "Pbam", "property": "vacancy", "of": {"defect": "O vacancy", "site": ["O", "2d", 0, 0.5, 0.5], "charge": 0}, "method": {"name": "r²SCAN+U (U = 2.5 eV on Fe) supercell, relaxed in a fixed cell", "program": "dft"}, "notes": ["It is in an antiferromagnetic supercell of 120 atoms that repeats every 12.1 Å.", "With a U, the energy of elemental O has a shift that is fitted to measured formation enthalpies.", "In the compound the chemical potential of O is at most its element's, and wherever it is lower, the vacancy costs less by as much.", "Only the neutral defect was calculated, though in a crystal with a gap a charged one may cost less.", "An element's sites are numbered in the order in which the structure lists them.", "The values leave out spin–orbit coupling.", "The remaining notes are on the crystal's structure and ground state.", "A non-collinear magnetic order, of which none was calculated, may be lower.", "In our tests on oxides, the gap in r²SCAN with a U missed measured ones by 0.5 eV on average, and was about as often too wide as too narrow.", "r²SCAN+U can choose the wrong magnetic order, or give one to a crystal that really has none."], "caution": "The crystal's structure or ground state is in some doubt; see the notes after the results.", "structure": {"cell": {"a": 8.036, "b": 8.462, "c": 6.036}, "sites": [["Bi", "4g", 0.1796, 0.3245, 0], ["Fe", "4e", 0, 0, 0.2592], ["Fe", "4h", 0.1474, 0.6638, 0.5], ["O", "2d", 0, 0.5, 0.5], ["O", "4g", 0.1503, 0.0692, 0], ["O", "4h", 0.134, 0.0931, 0.5], ["O", "8i", 0.1304, 0.7938, 0.2415]], "relaxed_in": "r²SCAN+U (U = 2.5 eV on Fe)", "starting_structure": "a measured one from the Crystallography Open Database"}, "values": {"formation_energy_with_its_atom_put_in_its_element_eV": 3.67, "element_as": "O₂'s fitted energy", "change_of_net_moment_muB": 0.0}, "ground_state": {"method": "r²SCAN+U", "program": "dft", "energy_above_hull_meV_per_atom": 0, "magnetic_order": "antiferromagnetic"}, "notes_on_the_results": {"notes": ["Of the sites that DFT relaxed, the cheapest is O1.", "Relaxing moves the nearest atoms: 2 Fe by 0.47 Å outwards on average. The distances that shorten by 0.4 Å or more, to under 3.6 Å, are 2 Fe–O from 3.63 to 3.18 Å and 1 Fe–O from 4.00 to 3.58 Å.", "The crystal's gap in r²SCAN+U is 2.60 eV, and the vacancy leaves 2.0 electrons in it, about 0.6 eV above the valence band.", "Taken as a simple anion's, the vacancy frees two electrons. A U can hold them on single atoms, so relaxations were started with them on chosen atoms, and with none chosen. In the lowest, they go mainly to 2 Fe at 1.8 Å from the empty site. The moment within those atoms' spheres is 3.2 μB, against 3.7 in the crystal. Every start ended in that state. Other placements may be lower.", "A learned potential (PET-OMat) finds the crystal itself ready to distort, which may be its own error, so DFT started from the undistorted crystal. Other minima weren't looked for, and one may be lower. Also relaxed: O3, 0.34 eV higher (its largest move is O's 0.33 Å and its highest filled level lies about 0.9 eV above the valence band); another O3, 0.34 eV higher (its largest move is O's 0.33 Å and its highest filled level lies about 0.9 eV above the valence band); O4, 0.40 eV higher (its largest move is O's 0.41 Å and its highest filled level lies about 0.8 eV above the valence band); O2, 0.42 eV higher; another O2, 0.47 eV higher; another O4, 0.48 eV higher.", "The remaining notes are on the crystal's structure and ground state.", "In its magnetic order, a distortion shifts atoms by up to 0.01 Å, which is averaged out in the structure that is given."]}, "run_times": {"this_property": ["The learned potential PET-OMat, relaxations of a supercell with a vacancy (119 atoms, 7 defect positions): 4.0 min on 16 vCPUs (AMD EPYC).", "r²SCAN+U relaxation in a fixed cell, 23 runs (4 k-points, spin-polarised): from 2.7 min (120 atoms, 5 steps) to 5.2 min (119 atoms, 8 steps) on 16 vCPUs (AMD EPYC), summing to 85 min.", "r²SCAN+U single point, 3 runs (spin-polarised): from 18 s (60 atoms, 8 k-points) to 3.3 min (119 atoms, 16 k-points) on 16 vCPUs (AMD EPYC), summing to 4.5 min.", "Together these used 25 vCPU-hours.", "Its runs, timed or not, include those on the perfect crystal, but not any shared ones behind its element's energy."]}}